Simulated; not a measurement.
{"film": "amorphous In–Ga–Zn oxide (In:Ga:Zn = 2:1:1)", "defect": "an added O₂ molecule", "series": "O₂ molecules in amorphous In–Ga–Zn oxide (In:Ga:Zn = 2:1:1), from site to site", "method": "Plane-wave PAW DFT in our DFT code, at the one k-point (¼, ¼, ¼) and at the film's own fixed lattice. r²SCAN found the structures, with the middle of a smooth cutoff at 330 eV in the searches and then at 540 eV. HSE06, DD-PBE0 and HISS are single points at those structures, at 510 eV. DD-PBE0 has 1/ε∞ = 0.267 of exact exchange, by the film's calculated ε∞, and HISS is a double range-separated hybrid. An even number of electrons was relaxed without spin, and then tested for a lower magnetic state in r²SCAN, but not in the hybrids. \"HSE06, relaxed\" is no single point, but has each structure converged again in HSE06. At each charge DFT relaxed starting structures about the site. Where a first round of those gave a form of the wanted sort, with an even number of electrons, a learned potential proposed more. The lowest form of that sort was taken, which needn't be the lowest in the cell. Where hops were searched, it then settled, step by step, into any lower minimum that it reaches with its charge kept, either over less than 0.2 eV or, if that minimum is no hop away, by a way no higher than its lowest hop. The film wasn't annealed about it. The two added O stay bonded: as a molecule at 0, a superoxide at −1 and a peroxide at −2. Unlike other even forms, the molecule was relaxed with spin, as a triplet, and has to keep at least 1.4 of its spin of 2 on its own atoms. Two separate added O may lie lower, and so may the charge −4, as two oxide ions. The first starts lay within about 3.5 Å of the chosen O, and were followed wherever they relaxed to. No dispersion correction was added, which would lower a molecule's energy in the film. Its turning and rattling are treated as harmonic vibrations, which is crude in a wide void. A formation energy has the Fermi level at the same method's conduction edge, counts O from ½O₂ at rest, and has Kumagai and Oba's correction for a charge's images. A level (q/q′) is the Fermi level at which those charges' lowest forms tie. Unless they say otherwise, levels are counted from the same method's conduction edge in the perfect cell, with its atoms at rest, so a positive one is in the band. The valence edge is that cell's highest filled level, and a level under it means that the holes would rather be in the band. Two charges' forms may lie at different places, and what is calculated from both then includes the energy of that move. The edges are from a 2×2×2 mesh through Γ. Electrons that spread over more than a quarter of the atoms are the band's, and give no value. Atoms' charges and spins, lengths and harmonic wavenumbers are r²SCAN's, the last with all but the defect's own atoms held. A free energy adds the ideal gases, those atoms' modes and an O₂'s spin states, less the chosen O's three modes for each O of the film that those atoms include or replace, and no other change in the film's vibrations or edges. To see whether the glass itself had relaxed, each of r²SCAN's forms was undone and relaxed, which can miss a gain. A form one hop away wasn't, and may include one. It's the end of a hop that was recorded, and others may end lower. In, Ga and Zn count as bonded to O, F or N within 2.65, 2.35 and 2.5 Å, and to Cl within 0.35 more. Two anions are bonded within 2.1 Å, or 2.3 with Cl. A metal's count of O leaves out an added O₂. Its bond to O is broken or made if it passes that length by 0.15 Å on both sides. Coordinates are in Å from the middle of the defect's anions, or from the O that has most of a lone hole, as are a form's distances to the chosen site and to other forms. The film's change leaves out any atom that is added or taken out, with its bonds.", "film's_making": "The film is modelled by 8 cubic, periodic and stoichiometric cells of 171 atoms, with no surface and no hydrogen of their own. A learned potential cooled each from a melt, at 10 K/ps from 1,900 to 700 K, at no pressure. r²SCAN relaxed the cells to zero pressure, though a cube keeps a shear stress of about 1 GPa, and aged them: it put a vacancy (neutral, and +2) or a proton at each O, or a hydride beside each metal atom, relaxed, undid that and relaxed again, and kept any form that was over 0.04 eV lower with no O–O or metal–metal bond. A wider search can still find lower ones. A sputtered or ALD film isn't made so, and its structure may differ.", "known_errors": "At 30 sites of ten such defects in three compositions, r²SCAN's search was repeated with up to twice the starts and other random shakes. Of their 55 forms, 51 kept their energy within 0.05 eV. The other four differed by 0.3 to 0.5 eV (20 to 35% of r²SCAN's mean gap), two each way, so a search can miss a lower form. In cells four times as large, relaxed again in r²SCAN at the lower cutoff and with no new search, 55 formation energies moved by 0.13 eV, and 39 levels by 0.12 (root mean squares; both about 9% of that gap). Those of charged added O, of two holes and of two trapped electrons moved by up to 0.5. At the same structures, 16 r²SCAN levels differed in VASP by 0.04 eV, and 47 formation energies by 0.08 (root mean squares; 3 and 6% of that gap). From each method's conduction edge, 27 two-electron levels of added O, and of N, F or Cl in an O's place, lay on average 0.60 eV higher in r²SCAN than in the RPA with G₀W₀'s edge, and 0.42 higher in HSE06 (20 and 14% of G₀W₀'s gap). DD-PBE0's and HISS's differed from the RPA's by 2 and 4% of it (root mean squares).", "lab_check": "No energy or level of this defect in an amorphous film was compared with a measurement, so those and their trends with composition are unchecked. We found no sound measured energy of a peroxide of In, Ga or Zn. In crystals, the enthalpies of making Li₂O₂, SrO₂ and BaO₂ from their metals' oxides and O₂ were compared with measured ones, at 298 K and with r²SCAN's harmonic modes. HSE06's were too high by 0.29 eV for each added O (a root mean square; 49% of their size), which misses our bar of 0.2 eV, DD-PBE0's by 49%, HISS's by 41% and r²SCAN's by 27%. HSE06's changes between metals were off by 17% of the measured changes, within our bar of 50%. HSE06's gap of amorphous InGaZnO₄ is 21% under measured ones, and DD-PBE0's and HISS's are 8 to 9% over.", "cell": {"atoms": "In36 Ga18 Zn18 O99", "side_Å": 13.11, "film's_density_g/cm³": 6.1}, "site": "cell 7, site 144, an O that was chosen beside its cell's widest void", "cell's_gap_eV": {"r²SCAN": 1.35, "HSE06": 2.47, "DD-PBE0": 3.33, "HISS": 3.39, "HSE06, relaxed": 2.51}, "calculated_static_permittivity_in_the_correction": 13.8, "charges": [{"charge": "0", "starting_structures": "28, of which 8 shared their charge with a band, or had another spin on the molecule", "it_is": "a triplet O₂ molecule", "bonds": ["O–O at 1.214 Å"], "its_anions": [{"atom": "O", "its_metals_(and_how_many_O_each_has)": "none", "Bader_charge_e": -0.01, "spin": 0.95}, {"atom": "O", "its_metals_(and_how_many_O_each_has)": "Zn at 2.38 Å (5 O), In at 2.63 Å (5 O)", "Bader_charge_e": -0.15, "spin": 0.81}], "from_the_chosen_site_Å": 2.24, "film's_change": {"furthest_move": "O by 0.32 Å"}, "its_own_atoms'_wavenumbers_cm⁻¹": [1495, 244, 206, 182, 162, 110], "formation_energy_eV": {"r²SCAN": 0.8, "HSE06": 1.3, "DD-PBE0": 1.28, "HISS": 1.25, "HSE06, relaxed": 1.28}, "to_add_for_a_free_energy_eV": {"against": "0.2 bar of O₂", "100 °C": 0.65, "250 °C": 0.89}}, {"charge": "−1", "starting_structures": "14, of which 2 shared their charge with a band, or had another spin on the molecule", "it_is": "a superoxide ion", "bonds": ["O–O at 1.328 Å"], "its_anions": [{"atom": "O", "its_metals_(and_how_many_O_each_has)": "In at 2.36 Å (5 O)", "Bader_charge_e": -0.33, "spin": 0.52}, {"atom": "O", "its_metals_(and_how_many_O_each_has)": "Zn at 2.19 Å (4 O), In at 2.42 Å (5 O)", "Bader_charge_e": -0.45, "spin": 0.39}], "from_the_chosen_site_Å": 2.41, "film's_change": {"furthest_move": "O by 0.56 Å", "move_over_0.5_Å": "2 O", "bonds_broken": "1 In–O and 1 Zn–O", "bonds_made": "2 Zn–O"}, "atoms_within_3.5_Å_xyz": "O -0.25 0.06 0.61; O 0.25 -0.06 -0.61; Zn 1.01 1.97 -0.91; O 1.82 -1.83 0.88; In -2.44 0.91 0.93; O -2.60 -0.30 -0.91; In 2.56 -0.77 -0.78; O 1.79 2.00 0.83; O -0.51 2.05 -2.11; O -1.29 -2.70 1.04; O -1.17 2.02 2.38; Ga 0.52 -3.07 1.26; In -1.95 0.68 -2.66; O -0.41 -2.78 -1.97; In -2.21 -2.46 -0.95", "its_own_atoms'_wavenumbers_cm⁻¹": [1136, 403, 265, 218, 181, 163], "highest_filled_Kohn–Sham_level,_where_it's_over_the_valence_edge_and_lies_at_the_defect,_from_the_conduction_edge_eV": {"r²SCAN": -0.61, "HSE06": -1.79, "DD-PBE0": -2.67, "HISS": -2.86, "HSE06, relaxed": -1.65}, "formation_energy_eV": {"r²SCAN": 0.39, "HSE06": 0.72, "DD-PBE0": 0.34, "HISS": 0.28, "HSE06, relaxed": 0.67}, "of_which_the_images'_correction_in_r²SCAN_eV": 0.06, "to_add_for_a_free_energy_eV": {"against": "0.2 bar of O₂", "100 °C": 0.69}}, {"charge": "−2", "starting_structures": "40", "it_is": "a peroxide ion", "bonds": ["O–O at 1.490 Å"], "its_anions": [{"atom": "O", "its_metals_(and_how_many_O_each_has)": "In at 2.11 Å (4 O), In at 2.18 Å (5 O)", "Bader_charge_e": -0.72}, {"atom": "O", "its_metals_(and_how_many_O_each_has)": "Zn at 2.05 Å (4 O), In at 2.14 Å (5 O)", "Bader_charge_e": -0.72}], "from_the_chosen_site_Å": 5.02, "film's_change": {"furthest_move": "Zn by 0.97 Å", "move_over_0.5_Å": "1 Zn and 5 O", "bonds_broken": "2 In–O and 1 Zn–O", "bonds_made": "1 In–O and 2 Zn–O"}, "its_own_atoms'_wavenumbers_cm⁻¹": [868, 572, 493, 309, 232, 176], "highest_filled_Kohn–Sham_level,_where_it's_over_the_valence_edge_and_lies_at_the_defect,_from_the_conduction_edge_eV": {"r²SCAN": -0.74, "HSE06": -1.87, "DD-PBE0": -2.74, "HISS": -2.82, "HSE06, relaxed": -1.83}, "formation_energy_eV": {"r²SCAN": -0.27, "HSE06": -0.1, "DD-PBE0": -0.87, "HISS": -1.05, "HSE06, relaxed": -0.18}, "of_which_the_images'_correction_in_r²SCAN_eV": 0.34, "to_add_for_a_free_energy_eV": {"against": "0.2 bar of O₂"}}], "between_the_charges'_forms_in_r²SCAN_Å": {"0 and −1": 0.2, "0 and −2": 2.8, "−1 and −2": 2.6}, "levels_from_the_conduction_edge_eV": {"(0/−2)": {"r²SCAN": -0.54, "HSE06": -0.7, "DD-PBE0": -1.07, "HISS": -1.15, "HSE06, relaxed": -0.73}, "(0/−1)": {"r²SCAN": -0.41, "HSE06": -0.58, "DD-PBE0": -0.94, "HISS": -0.97, "HSE06, relaxed": -0.61}, "(−1/−2)": {"r²SCAN": -0.66, "HSE06": -0.82, "DD-PBE0": -1.21, "HISS": -1.33, "HSE06, relaxed": -0.85}}, "correlation_energy_U,_the_second_electron's_level_less_the_first's_eV": {"r²SCAN": -0.25, "HSE06": -0.25, "DD-PBE0": -0.26, "HISS": -0.36, "HSE06, relaxed": -0.24}, "stablest_of_these_charges_at_the_conduction_edge,_before_any_hop": {"r²SCAN": "−2", "HSE06": "−2", "DD-PBE0": "−2", "HISS": "−2", "HSE06, relaxed": "−2"}, "those_methods_agree_on_it": true, "note_on_the_runs": "A run of rough relaxations has up to four, with the time of all and the steps of the longest.", "run_times": ["rough r²SCAN relaxations of a search, in our DFT code, 8 runs (171 to 173 atoms): 77 to 2,213 s each on 8 vCPUs (AMD EPYC, Intel Xeon).", "rough r²SCAN relaxations of a search, in our DFT code, 29 runs (171 to 173 atoms): 163 to 2,410 s each on 4 vCPUs (AMD EPYC, Intel Xeon).", "relaxations with a learned potential, and not DFT, 2 runs (173 atoms): 7 s each on one shared H100.", "r²SCAN relaxation and single point, in our DFT code (173 atoms): 643 s on 16 vCPUs (Intel Xeon).", "single points in HSE06, DD-PBE0, HISS, with the search for lower states, in our DFT code, 3 runs (173 atoms): 45 to 251 s each on one H100.", "HSE06 relaxation and single point, in our DFT code, 3 runs (173 atoms): 28 to 68 s each on one H100.", "r²SCAN force constants by finite differences, in our DFT code, 4 runs (171 to 173 atoms): 415 to 2,655 s each on 8 vCPUs (AMD EPYC, Intel Xeon).", "r²SCAN relaxation and single point, in our DFT code, 4 runs (171 to 173 atoms): 213 to 700 s each on 8 vCPUs (AMD EPYC, Intel Xeon).", "the molecule O₂ in each method, in our DFT code (2 atoms): 291 s on 8 vCPUs (AMD EPYC).", "r²SCAN relaxation and single point, in our DFT code (171 atoms): 12 s on one H200.", "single points in HSE06, DD-PBE0, HISS, with the search for lower states, in our DFT code (171 atoms): 38 s on one H200.", "HSE06 relaxation and single point, in our DFT code (171 atoms): 22 s on one H200.", "single points in r²SCAN, HSE06, DD-PBE0, HISS, with the search for lower states, in our DFT code (171 atoms): 121 s on one H200.", "single points in HSE06, with the search for lower states, in our DFT code (171 atoms): 41 s on one H200."]}